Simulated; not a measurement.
{"reaction": "[CdMe2]2 → 2 CdMe2", "what": "Splitting the dimer of dimethylcadmium, in the gas", "ligands": {"Me": "methyl"}, "about": "Each species is calculated as one uncharged molecule in vacuum, in its lowest form found, whatever its form in a real solid, liquid or vapour. Molecules are chosen to fill series, and some have never been made.", "series": ["Splitting the dimer of MMe2, in the gas", "Splitting the dimer of CdZ2, in the gas"], "method": {"program": "Our DFT code, in Gaussian basis sets, with all electrons and scalar relativity (X2C).", "structures": "Shapes, conformers and spins were searched with the learned potential OrbMol-v2. The lowest few of each spin were then relaxed in PBE0-D3(BJ), which also gave the harmonic vibrations. That used x2c-TZVPPall on C and H, and the energies' basis on other atoms.", "energies": "Single points on those structures, each with a search for lower electronic states, in x2c-TZVPPall (quadruple zeta from K on) with added diffuse functions, and with no counterpoise correction. Open shells are unrestricted, and so is a singlet where that lowers it. Each species has the spin that is lowest in ωB97M-V, which is the main method. ωB97M(2) is a double hybrid.", "CCSD(T)": "On restricted Hartree–Fock orbitals, in x2c-TZVPPall, plus MP2's change on going to x2c-QZVPPall with added diffuse functions. Hf to Hg instead have cc-pwCVTZ-PP and cc-pwCVQZ-PP, with core potentials. The valence is correlated, with any shells just under it, and the rest is frozen. It isn't extrapolated to a complete basis.", "ωB97M-V in PySCF": "A repeat in a second code, PySCF, on the same structures, in def2-TZVPPD, which has core potentials beyond Kr and otherwise no relativity.", "thermal_terms": "An ideal gas at 1 bar, of rigid rotors with PBE0-D3(BJ)'s unscaled harmonic vibrations. The entropy of modes under about 100 cm⁻¹ is damped by Grimme's formula. Only one conformer counts, so entropies and free energies of floppy molecules are rough. All the methods share these terms, and the spin–orbit shift.", "charges_and_bond_orders": "Intrinsic charges and spin populations come from our DFT code's own form of intrinsic atomic orbitals, and bond orders are Wiberg–Mayer indices in similar orbitals.", "spin_orbit_coupling": "Its shift is that of self-consistent two-component PBE0, in a triple-zeta basis with spin–orbit core potentials on heavy atoms. A light degenerate radical has its first-order lowering instead, and a free F, Cl or Br atom has its hydride's shift plus that lowering (an atom's from our DFT code's built-in PBE atom)."}, "check_against_measurements": "This reaction counts as unchecked, as the check had too few cases like it. On 20 measured enthalpies of splitting dimers (halides of Li, Na, K, Al, Ga, In, Sn and Fe, and Al2Me6), ωB97M-V is off by a mean of 5 kJ/mol (3.1%), and passes the marks that were set beforehand.", "check_of_the_search": "Of 139 random reactions that were searched again, with 2.5 times the effort and other random starts, 0 of 263 species and 2 of 32 saddles came out over 4 kJ/mol lower. The largest fall in a barrier was 41 kJ/mol (13%). The reaction enthalpies moved by a mean of 0.1 kJ/mol (0.04%). That leaves out 1 whose repeat hadn't ended.", "products_less_reactants": {"enthalpy_at_298_K_kJ_per_mol": {"ωB97M-V": 8.8, "PBE0-D3(BJ)": 10.7, "r²SCAN-D4": 14.4, "ωB97M(2)": 9.4, "CCSD(T)": 11.5, "ωB97M-V in PySCF": 8.9}, "agreement": "The 6 values agree on its sign. They span 6 kJ/mol, or 63% of ωB97M-V's.", "its_parts_kJ_per_mol": {"ωB97M-V electronic energy": 13.8, "spin–orbit shift": 0.0, "PBE0-D3(BJ) zero-point energy": -1.1, "heating to 298 K": -3.9}, "PBE0-D3(BJ)_entropy_at_298_K_J_per_mol_K": 100, "ωB97M-V_Gibbs_energy_at_1_bar_kJ_per_mol": {"298 K": -21, "500 K": -47, "700 K": -73}, "D3(BJ)_dispersion's_part_of_PBE0's_value_kJ_per_mol": 13.9}, "ceilings_on_the_rate": {"method": "A rough ceiling, as no path was searched: the equilibrium constant, times the rate at which the two products would rejoin if every collision of hard spheres 5 Å across did so, and at most kT/h. A barrier to rejoining, a change of spin or the need to line up makes the real rate lower, perhaps by powers of ten. It's the forward rate alone, in the high-pressure limit, so a small molecule at a reactor's pressure can be far slower, and a surface far faster. The rates aren't checked against measurements, and an error of 10 kJ/mol changes one 8-fold at 300 °C. The methods share their entropies, whose error can be tenfold too, and isn't in the spread.", "200 °C": "In every method it's at the cap that kT/h sets, 10^13.0 per s, so the energies don't limit it.", "300 °C": "In every method it's at the cap that kT/h sets, 10^13.1 per s, so the energies don't limit it.", "400 °C": "In every method it's at the cap that kT/h sets, 10^13.1 per s, so the energies don't limit it."}, "species": [{"species": "[CdMe2]2", "name": "dimethylcadmium dimer", "formula": "C4H12Cd2", "spin": "singlet", "starts_relaxed": {"by the learned potential": 40, "by DFT, until clearly higher": 3}, "in_PBE0-D3(BJ)": {"bonds_to_the_centre": [{"ligand": "Me", "count": 4, "distances_Å": {"Cd–C": 2.112}, "bond_order": 0.56, "relaxed_force_constant_N_per_m": 194, "ligand's_intrinsic_charge_e": -0.55}], "angles_degrees": {"C–Cd–C": [179]}, "distance_between_the_centres_Å": 3.314, "bond_order_between_the_centres": 0.0, "centre's_charge_e": {"intrinsic": 1.11, "Bader": 0.72}, "dipole_moment_D": 0.0, "highest_filled_level_eV": -6.97, "orbital_gap_eV": 6.26, "zero_point_energy_kJ_per_mol": 369.6, "entropy_at_298_K_J_per_mol_K": 512, "strongest_harmonic_infrared_bands_[cm⁻¹,km/mol]": [[539, 73], [696, 193], [715, 79], [3048, 80], [3137, 78]], "atoms_Å": "Cd 0.000 0.000 0.000; C -1.079 1.789 0.310; H -1.092 2.056 1.368; H -0.622 2.611 -0.245; H -2.111 1.678 -0.027; C 1.071 -1.786 -0.353; H 1.480 -2.181 0.578; H 0.418 -2.544 -0.788; H 1.899 -1.609 -1.042; Cd -0.634 0.237 -3.245; C -2.411 -0.868 -2.951; H -2.931 -1.020 -3.898; H -2.186 -1.846 -2.524; H -3.085 -0.342 -2.272; C 1.152 1.338 -3.495; H 1.308 1.590 -4.545; H 1.111 2.266 -2.923; H 2.012 0.759 -3.152"}}, {"species": "CdMe2", "name": "dimethylcadmium", "formula": "C2H6Cd", "spin": "singlet", "starts_relaxed": {"by the learned potential": 16, "by DFT, until clearly higher": 1}, "in_PBE0-D3(BJ)": {"bonds_to_the_centre": [{"ligand": "Me", "count": 2, "distances_Å": {"Cd–C": 2.111}, "bond_order": 0.56, "relaxed_force_constant_N_per_m": 196, "ligand's_intrinsic_charge_e": -0.55}], "angles_degrees": {"C–Cd–C": [180]}, "centre's_charge_e": {"intrinsic": 1.11, "Bader": 0.73}, "dipole_moment_D": 0.0, "highest_filled_level_eV": -6.87, "orbital_gap_eV": 6.48, "zero_point_energy_kJ_per_mol": 184.3, "entropy_at_298_K_J_per_mol_K": 306, "strongest_harmonic_infrared_bands_[cm⁻¹,km/mol]": [[128, 4], [541, 49], [713, 106], [3047, 47], [3135, 46]], "atoms_Å": "Cd 0.000 0.000 0.000; C -1.629 1.262 -0.460; H -2.338 1.299 0.369; H -1.282 2.278 -0.658; H -2.157 0.904 -1.346; C 1.631 -1.258 0.461; H 1.700 -2.081 -0.254; H 1.519 -1.683 1.460; H 2.569 -0.701 0.431"}}], "notes_on_the_results": {"remarks": ["The lowest dimer found is a loose pair, with no bonded bridge."]}, "run_times": ["search over shapes, conformers and spins, with the learned potential OrbMol-v2, 2 runs (9 to 18 atoms): 23 to 190 s each on 4 vCPUs (AMD EPYC).", "PBE0-D3(BJ) relaxations and vibrations, in our DFT code (18 atoms): 481 s on 8 vCPUs (AMD EPYC).", "single points in four functionals, with PBE0's charges and bond orders, in our DFT code (18 atoms): 150 s on 8 vCPUs (AMD EPYC).", "PBE0-D3(BJ) relaxations and vibrations, in our DFT code (9 atoms): 33 s on 4 vCPUs (AMD EPYC).", "single points in four functionals, with PBE0's charges and bond orders, in our DFT code (9 atoms): 52 s on 4 vCPUs (AMD EPYC).", "PBE0 single points without and with spin–orbit coupling, in our DFT code (18 atoms): 12 s on 8 vCPUs (AMD EPYC).", "CCSD(T) in a triple-zeta basis, and MP2 in a quadruple-zeta one, in our DFT code (18 atoms): 665 s on 16 vCPUs (AMD EPYC).", "PBE0 single points without and with spin–orbit coupling, in our DFT code (9 atoms): 4 s on 4 vCPUs (AMD EPYC).", "CCSD(T) in a triple-zeta basis, and MP2 in a quadruple-zeta one, in our DFT code (9 atoms): 17 s on 8 vCPUs (AMD EPYC)."]}